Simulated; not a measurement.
{"formula": "PbZnCoF6", "space_group": "P-31c", "property": "relaxed structure and formation energy", "method": {"name": "r²SCAN+U (U = 2.3 eV on Co)", "program": "dft", "known_error": "On oxides and halides with a U in our tests, it missed measured formation enthalpies by 0.03 eV per atom and volumes by 1% on average. Its competing phases and elements may have used any of our builds. Put on one zero, their energies agreed within 0.13 meV per atom in nine of ten, but about one magnetic run in fifty ended in another state."}, "notes": ["A learned potential took the relaxation's first steps, and DFT finished it. No distortion of lower symmetry was looked for, except any that an order of spins or orbitals brings, so the crystal may be unstable against one.", "The values with spin–orbit coupling rest on a further run, with no atom moved and the spins started along c. All the others leave it out. In our tests on four compounds of Pb, formation energies lay 0.12 eV per atom below measured enthalpies on average without the coupling, and 0.03 below with it.", "The hull is built from a list of measured and predicted phases of these elements, in the same method. Most of those were relaxed by a learned potential and then loosely by DFT, which in a few left the potential's cell as it was.", "The energies of the metals with a U, and of O₂, F₂ and Cl₂, each have a shift that is fitted to measured formation enthalpies.", "In our tests on fluorides of Cr and Co, the method favoured the metal's higher valence by about 0.2 eV per metal atom, which bears on the energy above the hull.", "The formation energy is relative to fcc Pb, hcp Zn, Co's fitted energy and F₂'s fitted energy.", "Our list of phases has no other structure of this formula, so none was compared.", "In our tests on five chlorides and bromides, the gap in r²SCAN with a U was up to 1.5 eV too narrow. We have tested no fluoride, whose gap may be several eV too narrow.", "With spin–orbit coupling a gap in r²SCAN+U is usually too narrow, so it needn't be nearer the real one than the gap without.", "r²SCAN+U can choose the wrong magnetic order, or give one to a crystal that really has none."], "caution": "Some of these results are doubtful; see the notes after them.", "structure": {"cell": {"a": 5.378, "c": 10.43}, "sites": [["Pb", "2b", 0, 0, 0], ["Zn", "2c", "1/3", "2/3", 0.25], ["Co", "2d", "2/3", "1/3", 0.25], ["F", "12i", -0.0018, 0.3633, 0.6445]], "relaxed_in": "r²SCAN+U (U = 2.3 eV on Co)", "before_relaxation": {"source": "a calculated one from the Alexandria database", "space_group": "P-31c", "cell": {"a": 5.459, "c": 10.518}, "sites": [["Pb", "2b", 0, 0, 0], ["Zn", "2c", "1/3", "2/3", 0.25], ["Co", "2d", "2/3", "1/3", 0.25], ["F", "12i", 0.0008, 0.3643, 0.6439]]}}, "values": {"formation_energy_eV_per_atom": -2.498, "energy_above_hull_meV_per_atom": 19, "band_gap_eV": 3.81, "gap_is_direct": false, "least_direct_gap_eV": 3.93, "density_g_per_cm3": 5.66, "volume_Å3_per_atom": 14.52, "magnetic_order": "ferromagnetic", "kind_of_order_is_decided_in_this_method": false, "net_moment_μB_per_formula_unit": 3.0, "formation_energy_with_spin_orbit_eV_per_atom": -2.455, "band_gap_with_spin_orbit_eV": 3.66, "dimensions_of_bonding": 3, "is_polar": false, "nearest_neighbours_Å": {"Zn–F": 2.03, "Co–F": 2.04, "Pb–F": 2.47}, "neighbours": {"Pb": "6 F at 2.47 Å [PbF₆ octahedron, angles 87 to 93°]", "Zn": "6 F at 2.03 Å [ZnF₆ octahedron, angles 81 to 93°]", "Co": "6 F at 2.04 Å [CoF₆ octahedron, angles 80 to 94°]", "F": "1 Zn at 2.03 Å, 1 Co at 2.04 Å (Zn–F–Co 99°) and 1 Pb at 2.47 Å"}, "shortest_distances_of_other_pairs_Å": {"Zn–Co": 3.11}, "lowest_mixture_of_other_formulas": [{"formula": "Pb2ZnF6", "space_group": "P4_2/ncm", "share_of_atoms": 0.5, "formation_energy_eV_per_atom": -2.59, "structure_is_from": "the Materials Project"}, {"formula": "CoF2", "space_group": "P4_2/mnm", "share_of_atoms": 0.333, "formation_energy_eV_per_atom": -2.363, "structure_is_from": "the Materials Project"}, {"formula": "ZnF2", "space_group": "P4_2/mnm", "share_of_atoms": 0.167, "formation_energy_eV_per_atom": -2.605, "structure_is_from": "the Materials Project"}], "energy_above_that_mixture_meV_per_atom": 19}, "notes_on_the_results": {"notes": ["The lowest orders that were compared lie within 1 meV per magnetic atom of each other, so in this method the crystal would order only below about 10 K, if at all, unless other pairs of spins couple more strongly.", "Through its 6 F, Pb shares corners with 6 Zn and 6 Co. Through its 6 F, Zn shares edges with 3 Co, and corners with 6 Pb. Through its 6 F, Co shares edges with 3 Zn, and corners with 6 Pb.", "The magnetic order is undecided, since the lowest states are too close to rank with confidence.", "The gap depends on the order: in r²SCAN+U and on the same k-points, another state, with opposed spins and no net moment, has a gap that is 0.10 eV wider.", "Occupations of the d shells' natural orbitals, out of 1 for each spin, with U = 2.3 eV on Co: Co, majority 1.00 × 5 and minority 1.00 × 2, 0.09 × 2, 0.03.", "The electrons with a U may settle in several states, and this is the lowest that a search found in this cell.", "The band gap is indirect, from a point near k = (0.66, −0.33, 0.18) to Γ. Both edges of the gap belong to the minority spin. The least direct gap within one spin lies at a point near k = (0.66, −0.33, 0.18). Here k is in the reciprocal axes of the conventional cell."]}, "run_times": {"relaxation_and_ground_state": ["The learned potential PET-OMat, first guess at the structure, which DFT may not use (18 atoms): 7 s on 4 vCPUs (Intel Xeon).", "r²SCAN+U single point, 7 runs: from 7 s (18 atoms, 32 k-points, light settings) to 25 s (18 atoms, 48 k-points, spin-polarised) on 4 vCPUs (Intel Xeon), summing to 1.8 min.", "r²SCAN+U single point, 5 runs (spin-polarised): from 5 s (36 atoms, 16 k-points, light settings) to 18 s (18 atoms, 196 k-points) on 16 vCPUs, summing to 69 s.", "r²SCAN+U search for the lowest filling of the orbitals, 2 runs (18 atoms, 12 k-points, spin-polarised, light settings): 12 s to 2.4 min each on 4 vCPUs (Intel Xeon).", "r²SCAN+U relaxation (18 atoms, 48 k-points, spin-polarised, 5 steps): 9 s on 16 vCPUs (AMD EPYC).", "r²SCAN+U single point (18 atoms, 48 k-points, spin-polarised): 80 s on 4 vCPUs (Intel Xeon).", "r²SCAN+U single point with band energies, 3 runs (18 atoms, 196 k-points, spin-polarised): from 9 s (bands at 42 k-points) to 23 s (bands at 16 k-points) on 16 vCPUs, summing to 44 s.", "r²SCAN+U single point with band energies (18 atoms, 32 k-points, bands at 13 k-points, spin-polarised): 18 s on 4 vCPUs (Intel Xeon).", "r²SCAN+U+SOC single point with band energies, 2 runs (18 atoms, 32 k-points): 17 s (bands at 13 k-points) and 23 s (with a search for the band edges over many further k-points) on 16 vCPUs (Intel Xeon).", "Together these used 68 vCPU-minutes."]}}